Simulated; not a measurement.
{"title": "Diffusion of Ni through orthorhombic MoN, by Mo vacancies", "series": ["Guests in orthorhombic MoN, on the Mo site", "Ni in conducting nitrides, on a metal's site"], "method": "Plane-wave PAW DFT in our DFT code, in a neutral periodic cell of the ideal crystal, of fixed size, at 0 K, with no zero-point energy or spin–orbit coupling. The learned potential PET-OMat-S 1.0 proposed starting structures, and gives none of the values. r²SCAN relaxed them with quicker settings: a 2×2×2 k-mesh, a smearing of 0.2 eV, coarser grids, larger cores for a host's late metals, and plane waves that fade out around 390 eV. r²SCAN's energies are single points at those structures, on a 7×7×6 mesh (interpolated from a coarser one) with that cutoff at 510 eV and a search for lower electronic and magnetic states, and are extrapolated from a smearing of 0.1 eV to none. PBEsol, RPBE and optB86b-vdW gave single points on the coarse mesh, with spin only where r²SCAN has moments and with those structures stretched to each one's own lattice, and take r²SCAN's correction for the mesh. ", "search": "The potential found 24 forms and tried 117 paths between them. r²SCAN then made 21 relaxations, screened the saddles that could matter by single points, and made 14 climbing-image elastic bands, from bent starts. No saddle's vibrations were calculated. The search allows one vacancy, within 4.8 Å of the guest, and at most one host atom on a wrong site, so it leaves out clusters of vacancies. This is diffusion through the perfect lattice, while in a real film grain boundaries are often much faster.", "definitions": "The migration barrier is the highest saddle of the lowest path found on which the guest can travel without end, over the defect's lowest form. The pair has to travel as a whole, so the vacancy must also get round the guest, or leave it and come back. A binding energy is positive where the two attract. The activation energies are the highest saddle over the lone guest on its site, with and without the cost of making the vacancy, and hold at low temperature while few guests are paired. But where a vacancy costs less than the binding energy, most guests on these sites are paired in equilibrium, so the one with equilibrium vacancies counts from the pair, and equals the migration barrier. Clusters aren't allowed for. A guest that prefers another sort of site has to pay that difference too. A removed host atom goes to a reservoir at either of two limits. Each is where the host meets that pure element (body-centred cubic Mo; N₂ gas) or, if that comes first, where the other element's vacancies cost nothing. Each method has its own limits, which are named as in r²SCAN. These are outer bounds, which ignore antisites, the host's other compounds and any that the guest would form. A relaxation volume is by how much the defect would swell the crystal at a fixed shape (which the bulk modulus also assumes), and directions are on the conventional cell's three axes.", "known_errors": "Against measurements, the main method's activation energies with equilibrium vacancies, taken at a pure element's chemical potential or midway between the two and not at these records' narrower limits, were 51% off on average (2.25 eV, and at worst 101% too high, for Mo in MoSi₂) for 10 cases in TiC, ZrC, NbC, NiAl, MoSi₂, TiSi₂, CoSi₂ and TiN, and 9 were too high. That misses our mark for the values. The other functionals erred alike. The cell's size and the search's limits explain a part. The rest, which wasn't tested, is probably that real samples are off stoichiometry, and diffuse by clusters of defects or along boundaries. So diffusion in a real film may be many decades faster. The barrier wasn't checked apart from the other terms. In tests, a final mesh 1.6 times as dense moved 9 barriers by 0.01 eV on average (0.4% of their size, and 0.03 eV at most), and 21 vacancies' formation energies by 0.03 eV on average (1.4% of their size, and 0.13 eV at most). Cells of twice the size moved 14 barriers by 0.09 eV on average (3.0% of their size, and 0.39 eV at most), and 12 vacancies' formation energies by 0.07 eV on average (2.3% of their size, and 0.29 eV at most). VASP in our DFT code's place moved 7 barriers by 0.01 eV on average (0.3% of their size, and 0.02 eV at most), and 4 vacancies' formation energies by 0.01 eV on average (0.3% of their size, and 0.02 eV at most). The search can miss a lower path or form. Of 53 routes that a test searched again, twice as hard and with other potentials, 4 ended with a saddle or a resting form over 0.1 eV lower, and 2 with one that much higher, by up to 23% of the barrier. Binding energies are less sure in proportion. The denser mesh moved 7 of them by 0.03 eV on average (9% of their size, and 0.06 eV at most), and the larger cells moved 10 by 0.04 eV (10%, and 0.14 eV at most).", "doubts": ["Some of these results are doubtful; see the notes after them."], "host": {"name": "orthorhombic MoN", "structure": "MnP type, a distortion of the NiAs stacking, as a model of the hexagonal δ phase, which is unstable at 0 K in r²SCAN", "space_group": "Pnma (62)", "r²SCAN lattice constants, Å": [5.619, 2.854, 5.016], "r²SCAN bulk modulus, GPa": 355, "supercell": "96 sites, at least 10.24 Å from their images", "formation energy, eV per atom": {"r²SCAN": -0.51, "PBEsol": -0.61, "RPBE": -0.22, "optB86b-vdW": -0.59}, "r²SCAN mean Bader charges, e": {"Mo": 1.48, "N": -1.48}, "r²SCAN chemical potentials, in eV from the pure elements'": {"Mo-rich": {"Mo": 0.0, "N": -1.03}, "N-rich": {"Mo": -1.03, "N": 0.0}}}, "values": {"migration barrier, eV": {"r²SCAN": 2.37, "PBEsol": 2.59, "RPBE": 2.3, "optB86b-vdW": 2.49}, "vacancy's formation energy, eV": {"against pure Mo": {"r²SCAN": 1.04, "PBEsol": 1.07, "RPBE": 0.53, "optB86b-vdW": 1.07}, "Mo-rich": {"r²SCAN": 1.04, "PBEsol": 1.07, "RPBE": 0.53, "optB86b-vdW": 1.07}, "N-rich": {"r²SCAN": 0.01, "PBEsol": 0.0, "RPBE": 0.09, "optB86b-vdW": 0.0}}, "activation energy with equilibrium vacancies, eV": {"Mo-rich": {"r²SCAN": 3.16, "PBEsol": 3.26, "RPBE": 2.39, "optB86b-vdW": 3.16}, "N-rich": {"r²SCAN": 2.37, "PBEsol": 2.59, "RPBE": 2.3, "optB86b-vdW": 2.49}}, "binding energy of the lowest pair, eV": {"r²SCAN": 0.25, "PBEsol": 0.4, "RPBE": 0.44, "optB86b-vdW": 0.41}, "activation energy at a fixed concentration of vacancies, eV": {"r²SCAN": 2.12, "PBEsol": 2.19, "RPBE": 1.86, "optB86b-vdW": 2.08}, "r²SCAN binding energy of a pair 4.01 Å apart, partly with the quicker settings, eV": -0.04, "the path's highest hop that moves the guest": {"in which": "the guest moves 2.56 Å", "its top over the lowest pair, eV": {"r²SCAN": 0.9, "PBEsol": 0.94, "RPBE": 0.83, "optB86b-vdW": 0.88}}, "directions": "That barrier is for travel along [0 1 0] or any equivalent. A vacancy that goes further than 4.8 Å from the guest wasn't tried, and might open more directions at that barrier.", "migration barrier in all three dimensions (an upper bound), eV": {"r²SCAN": 2.71, "PBEsol": 3.06, "RPBE": 2.77, "optB86b-vdW": 2.96}, "agreement": "r²SCAN, PBEsol, RPBE and optB86b-vdW put the migration barrier from 2.30 to 2.59 eV, a spread of 12% of r²SCAN's value."}, "rates": {"about": "Each is log₁₀ of a rate in s⁻¹, as ν exp(−E/kT) with that functional's energy. ν is 6 THz, the frequency in a sine-shaped well of the limiting hop's r²SCAN height, length and mass. That leaves out the entropy and the number of equivalent hops, which can add two or more decades, and an error of 0.1 eV is 0.75 decades at 400 °C.", "one pair's passages over the highest saddle": {"100 °C": {"r²SCAN": -19.2, "PBEsol": -22.2, "RPBE": -18.2, "optB86b-vdW": -20.8}, "400 °C": {"r²SCAN": -4.9, "PBEsol": -6.6, "RPBE": -4.4, "optB86b-vdW": -5.9}, "800 °C": {"r²SCAN": 1.7, "PBEsol": 0.6, "RPBE": 2.0, "optB86b-vdW": 1.1}}}, "the lowest form, in r²SCAN": {"form": "The guest lies off the sites, 0.85 Å from the nearest. Empty sites: Mo (0.8 Å from the guest), Mo (2.0 Å from the guest).", "guest's nearest atoms' distances, Å": {"N": [1.81, 1.88, 1.88]}, "guest's Bader charge, e": 0.77, "guest's Bader volume, Å³": 10.4, "guest's moment, μB": 0.0, "relaxation volume, Å³": -5.6, "atoms around the guest (x y z from it, Å)": "N 0.59 0.00 1.71; N 0.52 1.47 -1.05; N 0.52 -1.47 -1.04; Mo -0.84 1.47 2.17; Mo -0.84 -1.48 2.17; N -2.19 0.00 -1.82; N -2.40 1.45 0.71; N -2.41 -1.45 0.70; Mo -0.85 2.81 -0.04; Mo -0.85 -2.81 -0.04; Mo -0.83 1.37 -2.76; Mo -0.83 -1.37 -2.76; N 0.68 2.85 1.47; N 0.68 -2.85 1.47; Mo 1.97 2.85 -0.29; Mo 1.97 -2.85 -0.29; Mo 1.99 1.46 2.48; Mo 1.99 -1.46 2.48"}, "the highest saddle, in r²SCAN": {"on a hop in which": "an atom of Mo moves 1.78 Å", "that atom's nearest atoms' distances, Å": {"N": [1.95, 1.95, 2.02], "Ni": [2.45]}, "guest's nearest atoms' distances, Å": {"N": [1.99, 2.01, 2.04, 2.34, 2.45], "Mo": [2.45, 2.54, 2.54]}, "guest's Bader charge, e": 0.61, "guest's Bader volume, Å³": 9.0, "guest's moment, μB": 0.33, "relaxation volume, Å³": -3.7, "atoms around the guest (x y z from it, Å)": "N -1.29 -1.13 1.01; N -1.32 0.36 -1.48; N 1.58 -1.07 -0.74; N 1.39 0.36 1.84; Mo -0.06 2.39 -0.55; N -1.21 1.87 1.03; Mo 0.09 -1.15 -2.26; Mo 0.09 -2.54 0.02; N 1.79 1.79 -0.71; Mo -2.66 0.42 0.32; Mo 2.86 0.31 0.28; Mo 0.07 -1.09 2.80; N -1.43 -2.49 -1.51; Mo 0.09 1.87 2.77; N 1.40 -2.48 1.81"}, "path": {"about": "Energies here are r²SCAN's with the quicker settings, over form A, which is the lowest with the final ones. These hops can be repeated without end, and each round advances the guest by 1.43 Å along [0 1 0] on average.", "forms": {"A": {"energy, eV": 0.0, "form": "The guest lies off the sites, 0.85 Å from the nearest. Empty sites: Mo (0.8 Å from the guest), Mo (2.0 Å from the guest)."}, "B": {"energy, eV": 0.03, "form": "The guest is on a site of Mo, 0.1 Å from its centre. Empty site: Mo (2.6 Å from the guest)."}, "C": {"energy, eV": 1.32, "form": "The guest lies off the sites, 0.78 Å from the nearest. Empty or shared sites: Mo (0.8 Å from the guest), Mo (3.3 Å from the guest), Mo (3.5 Å from the guest). An atom of Mo (2.5 Å from the guest) lies off the sites, 1.93 Å from an atom of N."}, "D": {"energy, eV": 0.3, "form": "The guest is on a site of Mo, 0.17 Å from its centre. Empty site: Mo (2.7 Å from the guest)."}}, "hops": [{"from": "B", "to": "C", "in which": "an atom of Mo moves 1.78 Å", "top, eV": 2.3}, {"from": "C", "to": "D", "in which": "an atom of Mo moves 1.65 Å", "top, eV": 1.98}, {"from": "D", "to": "D", "in which": "the guest moves 2.56 Å", "top, eV": 0.83}, {"from": "D", "to": "C", "in which": "an atom of Mo moves 1.65 Å", "top, eV": 1.98}, {"from": "C", "to": "B", "in which": "an atom of Mo moves 1.78 Å", "top, eV": 2.3}, {"from": "B", "to": "B", "in which": "the guest moves 2.5 Å", "top, eV": 0.41}]}, "notes_on_the_results": {"doubts": ["With the quicker settings the perfect supercell distorts by itself, and gains 0.07 eV. Its defects may distort it differently, so their energies are uncertain by about that much."]}, "run_times": ["r²SCAN relaxation of the perfect supercell, in our DFT code (96 atoms): 48 s on 16 vCPUs (AMD EPYC).", "r²SCAN single points at the full cutoff, on the fine mesh with a search for lower electronic states, and on the coarse mesh, in our DFT code, 10 runs (95 to 96 atoms): 470 to 891 s each on 16 vCPUs (AMD EPYC, Intel Xeon).", "single points in PBEsol, RPBE, optB86b-vdW, in our DFT code, 3 runs (95 to 96 atoms): 63 to 747 s each on 8 vCPUs (AMD EPYC).", "relaxations of a reference crystal or molecule in each functional, in our DFT code, 8 runs (1 to 8 atoms): 6 to 66 s each on 8 vCPUs (AMD EPYC).", "a search for forms and paths with the learned potential PET-OMat-S 1.0, which only proposes structures (95 atoms): 1,467 s on 8 vCPUs (AMD EPYC).", "a stretch of the search for the lowest path, which is many r²SCAN relaxations and elastic bands, in our DFT code, 7 runs (95 atoms): 122 to 3,421 s each on 16 vCPUs (AMD EPYC).", "r²SCAN single points at the full cutoff, on the fine mesh with a search for lower electronic states, and on the coarse mesh, in our DFT code (95 atoms): 22 s on one H100.", "single points in PBEsol, RPBE, optB86b-vdW, in our DFT code (95 atoms): 130 s on one H100.", "single points in HSE06, in our DFT code (95 atoms): 87 s on one H100.", "a search for single sites' forms with the learned potential PET-OMat-S 1.0, which only proposes structures, 2 runs (95 to 96 atoms): 86 to 493 s each on 4 vCPUs (AMD EPYC, Intel Xeon).", "r²SCAN relaxations of one site, in our DFT code, 2 runs (95 to 96 atoms): 68 to 359 s each on 8 vCPUs (AMD EPYC, Intel Xeon)."]}